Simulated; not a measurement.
{"property": "core-level binding energies and their shifts (XPS)", "surface": "bare In₀.₅Ga₀.₅As(110)", "species": "SiCl4 (silicon tetrachloride), after a reaction on the surface. It is split into Cl3Si (bonded to the surface's As) and Cl (bonded to the surface's Ga). Within the adsorbate 1 Si–Cl bond opened.", "structure_from": "r²SCAN+rVV10 in our DFT code relaxed it, after a search with a learned potential. That search was for the whole adsorbate and met this product on the way, so other products may lie lower, and the barrier to it wasn't calculated. In that functional it lies at -1.35 eV from the clean slab and the free adsorbate.", "series": ["Core levels of the products of the adsorption of the chlorosilanes on bare In₀.₅Ga₀.₅As(110), changing the number of Cl", "Core levels of the products of the adsorption of the methylchlorosilanes on bare In₀.₅Ga₀.₅As(110), changing the number of Cl", "Core levels of the products of the adsorption of the compounds SiX4 on bare In₀.₅Ga₀.₅As(110), changing the ligands", "Core levels of the products of the adsorption of the compounds MCl4 on bare In₀.₅Ga₀.₅As(110), changing the central atom M", "Core levels of the products of the adsorption of SiCl4 on the bare (110) faces of zinc-blende semiconductors, changing the compound"], "slab": "The slab was cut from the bulk crystal, with 5 atomic layers and a bare, relaxed back. The lowest 2 are held. Here its cell has 30 As, 15 In, 15 Ga, Si and 4 Cl in all, on 1.46 nm², which makes 0.69 of the added species per nm². The alloy is modelled as ordered, with alternate cube planes of In and Ga, so that the two alternate along the face's chains.", "definition": "A binding energy is the energy that takes one electron out of that atom's core shell, with the other electrons relaxed and the nuclei held, as in the main line of an X-ray photoelectron spectrum (XPS). It counts from the clean face's vacuum level, with the substrate's own lines held where they are on the clean face, as spectra are aligned in practice. A measured spectrum counts from the sample's Fermi level, and so lies several eV lower, so it's the distances between the lines here, the substrate's included, that compare with one. A shift is this line less the other, so that a positive one is a higher binding energy. Its initial-state part is the change in the depth of the shell's Kohn–Sham level without a hole, and its final-state part is the rest, which is negative where the hole is better screened. Satellites, multiplets and vibrations are left out.", "method": "Plane-wave PAW DFT in VASP 6.6.1, in r²SCAN, HSE06 and PBEsol, all on that one structure, with a cutoff of 450 eV, real-space projectors, Gaussian smearing of 0.05 eV, a shifted 2×2 mesh, and the Coulomb kernel cut off across the vacuum. The PAW files are As_GW, In_d, Ga_d, Si_GW and Cl_GW. Each energy is the difference of two self-consistent total energies, with and without the hole (ΔSCF). The hole is spherical and has no spin, and the rest of the core is frozen. The runs have no spin. The electron leaves the slab. Our own classical correction turns the thin slab, with a hole in every cell, into a thick solid with one hole. It treats the hole as a charge in a layered dielectric (after Komsa and Pasquarello, Phys. Rev. Lett. 110, 095505, 2013), whose permittivity is the slab's own answer to a field in r²SCAN. With a hole the bands' fillings are held, with few or no empty bands, so VASP's warnings of too few bands and of their order are expected. The energy is minimised until a step gains under 3 meV, or for at most 16 steps (twice, if those still gain over 30), in PBEsol from the ground state's orbitals, and then in each other functional from the last one's. That aims at the state which grows out of the ground state, though where the hole pulls an empty level down, electrons can drift into it. HSE06 took one point of that mesh, plus r²SCAN's change from there to the whole mesh. Charges are Bader's, from critic2, and count the hole's own. They're only a rough guide to a shift, since a hole makes its atom's basin swell, and the border between two atoms of one element moves easily. So a species' gain of Bader electrons overstates what the hole draws from the slab, most of all where its atom is bonded to the surface. A bond here is a distance within about 0.4 Å of the sum of two covalent radii.", "scale": "The calculation gives only differences, so each functional is made to match one measured line of each element, which no shift depends on: Si 2p3/2 at 107.1 eV in SiH4 gas (our estimate from the 107.3 eV that Ozaki et al., 2016 give for Si 2p, which we take for the doublet's centre); Cl 2p3/2 at 207.39 eV in HCl gas (as given by Beach, 1985); As 3d5/2 at 41.7 eV from the Fermi level in arsenic (as given by the X-Ray Data Booklet), with HSE06 made to match r²SCAN on AsH3 gas instead; Ga 2p3/2 at 1116.4 eV from the Fermi level in gallium (as given by the X-Ray Data Booklet), with HSE06 made to match r²SCAN on GaMe3 gas instead; In 3d5/2 at 443.9 eV from the Fermi level in indium (as given by the X-Ray Data Booklet), with HSE06 made to match r²SCAN on InMe3 gas instead. ", "known_errors": "Our lab check was on bare and ended faces of Si, Ge, diamond and SiC, small organic molecules on Si and Ge, and bare III–V faces. r²SCAN missed 31 measured shifts between two lines of one element in one sample by 0.12 eV on average, or 25% of their mean size (HSE06 by 0.12 eV and PBEsol by 0.14 eV), and by 0.6 at most, and had the right sign in 24 of the 25 of 0.2 eV or more. It missed 6 distances between lines of unlike elements by 0.17 eV on average, or 0.06% (HSE06 by 0.16 eV and PBEsol by 0.24 eV), and by 0.3 at most. In a change of those from one species or surface to another it missed by 0.23 eV, or 25% of the changes' mean size. That met our own marks. It had no case like this one, with such a species on this sort of substrate, so these values' errors may be larger. The scale of As, Ga and In is set in a metallic crystal, and carries over to other materials less well. On such scales r²SCAN's binding energies of gases were off from measurements by -0.1 to +0.1 eV for Sn, -1.2 to -0.3 eV for Ti, -1.1 to -0.3 eV for Cr, +0.3 to +0.4 eV for Fe and +0.2 to +0.9 eV for Co (at most 0.3%), and no other element was tested. A distance between such a line and another element's has that error too, and shifts between like compounds should be surer. On the molecules by which we chose the PAW files, r²SCAN's shifts differed on average from those of all-electron PySCF, whose whole core relaxes, by 0.18 eV for Si (7%; 6 molecules; 0.11 eV in the final-state part alone), 0.09 eV for Cl (3%; 7 molecules; 0.03 eV in the final-state part alone), 0.07 eV for As (3%; 3 molecules; 0.03 eV in the final-state part alone), 0.04 eV for Ga (2%; 4 molecules; 0.29 eV in the final-state part alone) and 0.04 eV for In (2%; 3 molecules; 0.08 eV in the final-state part alone). In tests on a few insulators and semiconductors, a line moved by 0.03 eV on average and 0.16 at most with the holes twice as far apart, at the same coverage (21 holes, in PBEsol); by 0.03 eV on average and 0.10 at most with a thicker slab (9 holes, in PBEsol); by 0.01 eV on average and 0.08 at most with a finer k-mesh (15 holes, in PBEsol); by 0.03 eV on average and 0.13 at most with a cutoff of 600 eV and exact projectors (9 holes, in r²SCAN). Between our thin slabs of one compound, the distance of the substrate's own lines from each other varies by up to about 0.4 eV (0.7 in SrTiO₃). No shift of a surface species from a free molecule was checked against measurements, and such a one also has the error of the face's vacuum level. The lines are for this coverage, and include the field of the species in the other cells. In three PBEsol tests outside metals, a quarter of the coverage moved a line by 0.14 to 0.37 eV, or 14 to 27% of the species' change to the vacuum level. A line also depends on its structure: bonds 0.02 Å shorter moved one molecule's Hf 4f by 0.22 eV.", "substrate": {"about": "Its own lines are of a hole on one atom near the clean slab's middle, which is only 4 Å under its outermost atoms, moved by their initial-state shifts to the mean of that element's atoms there.", "binding_energy_eV": {"In 3d5/2": {"r²SCAN": 449.01, "HSE06": 448.97, "PBEsol": 448.91}, "Ga 2p3/2": {"r²SCAN": 1121.79, "HSE06": 1121.81, "PBEsol": 1121.62}, "As 3d5/2": {"r²SCAN": 45.48, "HSE06": 45.52, "PBEsol": 45.56}}, "electronic_permittivity_in_the_slab's_middle_in_r²SCAN": 12.2, "change_of_the_vacuum_level_from_the_clean_face's_in_r²SCAN_eV": 0.22}, "lines": [{"line": "Si 2p3/2", "atom": "Si1", "which_is": "Si in Cl3Si, bonded to 3 Cl, and to As of the surface", "atoms_like_it_with_itself": 1, "bond_lengths_ang": {"Cl": [2.03, 2.06, 2.08], "surface As": [2.31]}, "height_over_the_clean_face's_outermost_heavy_atom_ang": 1.3, "binding_energy_eV": {"r²SCAN": 107.68, "HSE06": 107.76, "PBEsol": 107.43}, "shifts": [{"from": "free SiCl4's Si bonded to 4 Cl", "eV": {"r²SCAN": -2.52, "HSE06": -2.51, "PBEsol": -2.56}, "initial-state_part_in_r²SCAN_eV": -0.3, "final-state_part_in_r²SCAN_eV": -2.22}], "in_r²SCAN": {"bader_charge_without_and_with_the_hole_e": [2.37, 1.55], "species'_gain_of_bader_electrons_with_the_hole": 0.85, "correction_for_the_hole's_images_already_included_eV": 2.2}}, {"line": "Cl 2p3/2", "atom": "Cl2", "which_is": "Cl, bonded to Ga of the surface", "atoms_like_it_with_itself": 1, "bond_lengths_ang": {"surface Ga": [2.19]}, "height_over_the_clean_face's_outermost_heavy_atom_ang": 1.4, "binding_energy_eV": {"r²SCAN": 202.77, "HSE06": 202.73, "PBEsol": 202.8}, "shifts": [{"from": "free SiCl4's Cl bonded to Si", "eV": {"r²SCAN": -3.94, "HSE06": -3.99, "PBEsol": -3.9}, "initial-state_part_in_r²SCAN_eV": -1.71, "final-state_part_in_r²SCAN_eV": -2.23}], "in_r²SCAN": {"bader_charge_without_and_with_the_hole_e": [-0.62, 0.06], "species'_gain_of_bader_electrons_with_the_hole": 0.27, "correction_for_the_hole's_images_already_included_eV": 2.19}}, {"line": "Cl 2p3/2", "atom": "Cl3", "which_is": "Cl in Cl3Si, bonded to Si", "atoms_like_it_with_itself": 3, "bond_lengths_ang": {"Si": [2.06]}, "height_over_the_clean_face's_outermost_heavy_atom_ang": 1.5, "binding_energy_eV": {"r²SCAN": 204.91, "HSE06": 204.88, "PBEsol": 204.79}, "shifts": [{"from": "free SiCl4's Cl bonded to Si", "eV": {"r²SCAN": -1.81, "HSE06": -1.84, "PBEsol": -1.9}, "initial-state_part_in_r²SCAN_eV": 0.21, "final-state_part_in_r²SCAN_eV": -2.02}], "in_r²SCAN": {"bader_charge_without_and_with_the_hole_e": [-0.75, -0.03], "species'_gain_of_bader_electrons_with_the_hole": 0.4, "range_of_the_like_atoms'_initial-state_shifts_from_this_one_eV": [-0.28, 0.14], "correction_for_the_hole's_images_already_included_eV": 2.25}}, {"line": "As 3d5/2", "atom": "As4", "which_is": "surface As bonded to 2 Ga and In, and to Si of the species", "atoms_like_it_with_itself": 1, "bond_lengths_ang": {"Ga": [2.5, 2.61], "In": [2.66], "species Si": [2.31]}, "height_over_the_clean_face's_outermost_heavy_atom_ang": -0.5, "binding_energy_eV": {"r²SCAN": 46.12, "HSE06": 46.2, "PBEsol": 46.15}, "shifts": [{"from": "the substrate's own line", "eV": {"r²SCAN": 0.65, "HSE06": 0.68, "PBEsol": 0.58}, "initial-state_part_in_r²SCAN_eV": 0.39, "final-state_part_in_r²SCAN_eV": 0.26}], "in_r²SCAN": {"bader_charge_without_and_with_the_hole_e": [-0.79, -0.94], "correction_for_the_hole's_images_already_included_eV": 2.05}}, {"line": "Ga 2p3/2", "atom": "Ga5", "which_is": "surface Ga bonded to 3 As, and to Cl of the species", "atoms_like_it_with_itself": 1, "bond_lengths_ang": {"As": [2.43, 2.47, 2.61], "species Cl": [2.19]}, "height_over_the_clean_face's_outermost_heavy_atom_ang": -0.4, "binding_energy_eV": {"r²SCAN": 1121.92, "HSE06": 1121.96, "PBEsol": 1121.75}, "shifts": [{"from": "the substrate's own line", "eV": {"r²SCAN": 0.13, "HSE06": 0.15, "PBEsol": 0.13}, "initial-state_part_in_r²SCAN_eV": -0.21, "final-state_part_in_r²SCAN_eV": 0.34}], "in_r²SCAN": {"bader_charge_without_and_with_the_hole_e": [0.94, 0.92], "correction_for_the_hole's_images_already_included_eV": 2.04}}], "agreement_of_the_functionals": {"shifts_whose_sign_they_agree_on": 5, "shifts_whose_sign_they_disagree_on": 0, "their_mean_span": "0.07 eV, or 4% of the shifts' mean size"}, "clean_face's_top_atoms'_binding_energies_in_r²SCAN_eV": ["As bonded to Ga and 2 In, 0.0 Å deep: 45.30", "Ga bonded to 3 As, 0.8 Å deep: 1121.99", "As bonded to 2 Ga and In, 0.2 Å deep: 45.30"], "structure": {"about": "In Å, with z along the outward normal. The atoms with lines are numbered, and the rest of the species and the slab's nearest atoms follow.", "cell_ang": [[10.16, 0.0, 0.0], [-0.061, 14.347, 0.0], [0.0, 0.0, 23.0]], "atoms": ["Si1 0.00 0.00 0.00", "Cl2 -3.87 -2.16 0.08", "Cl3 -0.51 1.99 0.17", "As4 -0.88 -1.02 -1.88", "Ga5 -3.48 -0.97 -1.71", "Cl 2.08 -0.06 0.05", "Cl -0.61 -0.93 1.69", "As -4.10 1.34 -1.28", "As -4.13 -2.34 -3.66", "Ga 0.10 0.17 -3.85", "In 0.39 -3.35 -2.04", "In -6.59 1.65 -1.97", "Ga 0.29 3.97 -2.14"]}, "run_times": ["the ground state of a slab in VASP, in PBEsol and then r²SCAN, with its answer to a field (65 atoms): 1,030 s on 16 vCPUs (AMD EPYC).", "the ground state of a slab in VASP, in PBEsol and then r²SCAN and then HSE06 (65 atoms): 2,092 s on 16 vCPUs (Intel Xeon).", "a core hole of a slab in VASP, in PBEsol and then r²SCAN, 5 runs (65 atoms): 356 to 687 s each on 16 vCPUs (AMD EPYC, Intel Xeon).", "a core hole of a slab in VASP, in PBEsol and then r²SCAN and then HSE06, 5 runs (65 atoms): 802 to 1,192 s each on 16 vCPUs (AMD EPYC, Intel Xeon)."]}